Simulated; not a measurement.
{"formula": "V5WMn4", "space_group": "P4/mmm", "property": "relaxed structure and formation energy", "method": {"name": "r²SCAN", "program": "dft", "known_error": "On magnetic metals in our tests, it missed measured formation enthalpies by 0.08 eV per atom and volumes by 2% on average. Its competing phases and elements may have used any of our builds. Put on one zero, their energies agreed within 0.13 meV per atom in nine of ten, but about one magnetic run in fifty ended in another state."}, "notes": ["A learned potential took the relaxation's first steps, and DFT finished it. No distortion of lower symmetry was looked for, except any that an order of spins or orbitals brings, so the crystal may be unstable against one.", "The values with spin–orbit coupling rest on a further run, with no atom moved and the spins started along c. All the others leave it out.", "The hull is built from a list of measured and predicted phases of these elements, in the same method. Most of those were relaxed by a learned potential and then loosely by DFT, which in a few left the potential's cell as it was.", "In our tests the cohesive energies of 22 transition metals missed by 0.4 eV per atom on average, and a compound carries its elements' errors in proportion.", "The states at the Fermi level are averaged over about 0.1 eV.", "A label such as V1 counts that element's sites, in the structure's order.", "The formation energy is relative to bcc V, bcc W and antiferromagnetic δ-Mn (lower in r²SCAN than its usual form).", "Our list of phases has no other structure of this formula, so none was compared.", "r²SCAN can give a metal moments that are too large, or that the real one lacks, and can choose the wrong order.", "r²SCAN's large moments on V made several metals' volumes over 5% too large in our tests."], "structure": {"cell": {"a": 3.005, "c": 14.943}, "sites": [["V", "1a", 0, 0, 0], ["V", "2g", 0, 0, 0.1985], ["V", "2g", 0, 0, 0.3967], ["W", "1d", 0.5, 0.5, 0.5], ["Mn", "2h", 0.5, 0.5, 0.0988], ["Mn", "2h", 0.5, 0.5, 0.2953]], "relaxed_in": "r²SCAN", "before_relaxation": {"source": "a calculated one from the Alexandria database", "space_group": "P4/mmm", "cell": {"a": 2.913, "c": 14.73}, "sites": [["V", "1a", 0, 0, 0], ["V", "2g", 0, 0, 0.1934], ["V", "2g", 0, 0, 0.3875], ["W", "1d", 0.5, 0.5, 0.5], ["Mn", "2h", 0.5, 0.5, 0.0973], ["Mn", "2h", 0.5, 0.5, 0.2917]]}}, "values": {"formation_energy_eV_per_atom": -0.177, "energy_above_hull_meV_per_atom": 18, "cohesive_energy_eV_per_atom": 4.6, "band_gap_eV": 0.0, "states_at_fermi_level_per_eV_per_atom": 0.45, "unenhanced_sommerfeld_coefficient_mJ_per_K2_per_mol_of_atoms": 1.07, "density_g_per_cm3": 8.1, "volume_Å3_per_atom": 13.49, "magnetic_order": "antiferromagnetic", "kind_of_order_is_decided_in_this_method": true, "net_moment_μB_per_formula_unit": 0.0, "formation_energy_with_spin_orbit_eV_per_atom": -0.175, "band_gap_with_spin_orbit_eV": 0.0, "states_at_fermi_level_with_spin_orbit_per_eV_per_atom": 0.45, "dimensions_of_bonding": 3, "is_polar": false, "nearest_neighbours_Å": {"V–Mn": 2.57, "V–W": 2.63}, "neighbours": {"V1": "8 Mn at 2.59 Å and 6 V (2 at 2.97 and 4 at 3.00 Å)", "V2": "8 Mn (4 at 2.57 and 4 at 2.60 Å) and 6 V (1 at 2.96, 1 at 2.97 and 4 at 3.00 Å)", "V3": "4 Mn at 2.61 Å, 4 W at 2.63 Å and 6 V (1 at 2.96, 4 at 3.00 and 1 at 3.09 Å)", "W": "8 V at 2.63 Å, 4 W at 3.00 Å and 2 Mn at 3.06 Å", "Mn1": "8 V (4 at 2.59 and 4 at 2.60 Å) and 6 Mn (1 at 2.94, 1 at 2.95 and 4 at 3.00 Å)", "Mn2": "8 V (4 at 2.57 and 4 at 2.61 Å), 5 Mn (1 at 2.94 and 4 at 3.00 Å) and 1 W at 3.06 Å"}, "lowest_mixture_of_other_formulas": [{"formula": "VMn", "space_group": "Pm-3m", "share_of_atoms": 0.8, "formation_energy_eV_per_atom": -0.224, "structure_is_from": "the Materials Project"}, {"formula": "VW", "space_group": "Imma", "share_of_atoms": 0.2, "formation_energy_eV_per_atom": -0.083, "structure_is_from": "OQMD"}], "energy_above_that_mixture_meV_per_atom": 18}, "run_times": {"relaxation_and_ground_state": ["The learned potential PET-OMat, first guess at the structure, which DFT may not use (10 atoms): 7 s on 4 vCPUs (Intel Xeon).", "r²SCAN single point, 2 runs (10 atoms, spin-polarised): 33 s (72 k-points) and 79 s (256 k-points, light settings) on 4 vCPUs (AMD EPYC).", "r²SCAN relaxation, 4 runs (spin-polarised): from 21 s (10 atoms, 324 k-points, 7 steps) to 54 s (20 atoms, 338 k-points, 5 steps) on 16 vCPUs (AMD EPYC), summing to 2.7 min.", "r²SCAN relaxation (10 atoms, 288 k-points, 7 steps): 24 s on 4 vCPUs (AMD EPYC).", "r²SCAN single point, 70 runs (10 atoms): from 11 s (288 k-points, light settings) to 2.3 min (288 k-points, spin-polarised, light settings) on 4 vCPUs (AMD EPYC), summing to 36 min.", "r²SCAN single point, 14 runs (20 atoms, spin-polarised): from 12 s (144 k-points, light settings) to 31 s (324 k-points) on 16 vCPUs (AMD EPYC), summing to 3.8 min.", "r²SCAN single point with band energies (20 atoms, 324 k-points, bands at 126 k-points, spin-polarised): 55 s on 16 vCPUs (AMD EPYC).", "r²SCAN single point with density of states (20 atoms, 98 k-points, 784-point k-mesh for the density of states, spin-polarised): 31 s on 16 vCPUs (AMD EPYC).", "r²SCAN+SOC single point with density of states (20 atoms, 98 k-points, 784-point k-mesh for the density of states): 2.0 min on 16 vCPUs (AMD EPYC).", "Together these used 5.2 vCPU-hours."]}}